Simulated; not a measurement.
{"formula": "Cu2Mn3Sn(PO4)6", "space_group": "P1", "property": "band gap and magnetic moments under pressure", "method": {"name": "r²SCAN+U (U = 1.7 eV on Mn), from cells of slightly less and more volume with the shape and atoms relaxed, at 0 K", "program": "dft", "known_error": "In our tests of r²SCAN on nine mostly stiff crystals without moments, the gap's dE/d ln V was on average 1.0 eV from the measured one and its dE/dP 7 meV per GPa, though a soft crystal's error per GPa can be many times that, and those tests say nothing of a magnet's slopes."}, "notes": ["The slopes leave out spin–orbit coupling, which can change them.", "The remaining notes are on the crystal's structure and ground state.", "r²SCAN binds monovalent Cu in oxides too weakly against divalent Cu and the metal, by about 0.1 eV for each Cu atom in our test against measurement. So it makes Cu₂O unstable against CuO and Cu, though the real one is stable.", "r²SCAN+U can choose the wrong magnetic order, or give one to a crystal that really has none.", "With a U, an order of the d orbitals can distort a crystal far more than it really does."], "caution": "Some of these results are doubtful; see the notes after them.", "values": {"gap_slope_with_pressure_meV_per_GPa": null, "gap_slope_with_log_volume_eV": null, "least_direct_gap_slope_with_log_volume_eV": null, "log_moment_slope_with_log_volume": null, "hydrostatic_bulk_modulus_GPa": null}, "structure": {"cell": {"a": 8.265, "b": 8.281, "c": 8.557, "alpha": 93.41, "beta": 116.59, "gamma": 118.34}, "sites": [["Cu", "1a", 0, 0, 0], ["Cu", "1a", 0.0128, 0.5002, 0.5165], ["Mn", "1a", 0.3007, 0.3643, 0.6718], ["Mn", "1a", 0.3008, 0.8705, 0.1697], ["Mn", "1a", 0.7187, 0.1443, 0.8676], ["Sn", "1a", 0.7191, 0.643, 0.368], ["P", "1a", 0.1959, 0.4608, 0.2543], ["P", "1a", 0.2357, 0.9559, 0.4944], ["P", "1a", 0.4842, 0.245, 0.0485], ["P", "1a", 0.5304, 0.7627, 0.9824], ["P", "1a", 0.7897, 0.5432, 0.7613], ["P", "1a", 0.8029, 0.0688, 0.5582], ["O", "1a", 0.0197, 0.2598, 0.0883], ["O", "1a", 0.0475, 0.7504, 0.4667], ["O", "1a", 0.1627, 0.448, 0.4167], ["O", "1a", 0.1779, 0.6205, 0.191], ["O", "1a", 0.2041, 0.9493, 0.3029], ["O", "1a", 0.2108, 0.1137, 0.5529], ["O", "1a", 0.3065, 0.083, 0.0735], ["O", "1a", 0.3541, 0.5995, 0.7923], ["O", "1a", 0.3726, 0.3217, 0.9178], ["O", "1a", 0.4138, 0.4887, 0.3102], ["O", "1a", 0.4158, 0.8282, 0.0371], ["O", "1a", 0.4465, 0.9797, 0.6425], ["O", "1a", 0.5636, 0.4999, 0.6792], ["O", "1a", 0.5905, 0.169, 0.9881], ["O", "1a", 0.598, 0.0417, 0.4104], ["O", "1a", 0.6689, 0.7139, 0.1346], ["O", "1a", 0.6768, 0.4008, 0.2442], ["O", "1a", 0.7032, 0.9263, 0.9514], ["O", "1a", 0.8099, 0.3822, 0.828], ["O", "1a", 0.8273, 0.9013, 0.52], ["O", "1a", 0.8355, 0.5514, 0.6006], ["O", "1a", 0.8355, 0.0805, 0.7532], ["O", "1a", 0.957, 0.7421, 0.9201], ["O", "1a", 0.9949, 0.2666, 0.5856]], "relaxed_in": "r²SCAN+U (U = 1.7 eV on Mn)", "starting_structure": "a calculated one from the Alexandria database"}, "ground_state": {"method": "r²SCAN+U", "program": "dft", "energy_above_hull_meV_per_atom": 58, "band_gap_eV": 0.39, "band_gap_with_spin_orbit_eV": 0.39, "magnetic_order": "ferrimagnetic"}, "notes_on_the_results": {"notes": ["Under pressure the structure rearranges, with atoms moving by up to 0.06 Å, so the numbers that follow may be far off, and don't count as results. With 1% less and more volume (steps of 0.01 in ln V), and the shape and atoms relaxed, in the same magnetic order, the pressure changes by +1.15 and −1.19 GPa, which is a bulk modulus of 117 GPa. Each 1% of volume changes a by 0.39%, b by 0.41% and c by 0.32%, and the angles too. The r²SCAN+U gap changes by +12 meV when squeezed and by −8 meV when stretched. Those make no single slope. The squeezed side alone gives a dE/d ln V of −1.19 eV and the stretched side −0.75, and neither counts as a result. The least direct gap changes by +12 meV when squeezed and by −8 meV when stretched. Those make no single slope. The squeezed side alone gives a dE/d ln V of −1.19 eV and the stretched side −0.75, and neither counts as a result. The integral of the spin density's size, which is 0.38 μB per atom, changes by −0.11% when squeezed and by +0.15% when stretched, so d ln m/d ln V is 0.13. The net moment doesn't change.", "The remaining notes are on the crystal's structure and ground state.", "The crystal's relaxation began in space group R3 with 36 atoms in the primitive cell, and didn't keep that symmetry.", "The crystal has moments on Cu, which has no U, and in our tests on such compounds the gap in r²SCAN+U was typically a third of HSE06's."]}, "run_times": {"this_property": ["r²SCAN+U relaxation in a fixed cell, 11 runs (36 atoms, 5×5×5 k-mesh, spin-polarised): from 3.2 min (2 steps) to 10 min (10 steps) on 16 vCPUs (AMD EPYC), summing to 70 min.", "r²SCAN+U single point with band energies, 3 runs (36 atoms, 5×5×5 k-mesh, bands at 51 k-points, spin-polarised): 2.1 to 2.4 min each on 16 vCPUs (AMD EPYC), summing to 6.7 min.", "Together these used 20 vCPU-hours."]}}